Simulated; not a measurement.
{"formula": "Hf2Cu3Au", "space_group": "P4mm", "property": "magnetic ground state among collinear orders", "method": {"name": "r²SCAN", "program": "dft", "known_error": "On metals with no moment on V to Ni or in an f shell in our tests, it told rightly whether a magnet has a net moment or is an antiferromagnet in 4 of 7, gave moments to 7 of 18 that have no magnetic order, and made weak magnets' moments several times too large. Its competing phases and elements may have used any of our builds. Put on one zero, their energies agreed within 0.13 meV per atom in nine of ten, but about one magnetic run in fifty ended in another state."}, "notes": ["The moments are spins alone, and a site's is that within a sphere whose radius is about 0.4 of its atom's shortest bond.", "A label such as Hf1 counts that element's sites, in the structure's order.", "The values with spin–orbit coupling rest on a further run, with no atom moved and the spins started along c. All the others leave it out.", "The polarisation is averaged over about 0.1 eV."], "caution": "Some of these results are doubtful; see the notes after them.", "structure": {"cell": {"a": 3.343, "c": 8.487}, "sites": [["Hf", "1a", 0, 0, 0], ["Hf", "1b", 0.5, 0.5, 0.4847], ["Cu", "1a", 0, 0, 0.3152], ["Cu", "1a", 0, 0, 0.6529], ["Cu", "1b", 0.5, 0.5, 0.1719], ["Au", "1b", 0.5, 0.5, 0.8148]], "relaxed_in": "r²SCAN", "starting_structure": "a calculated one from the Open Quantum Materials Database"}, "values": {"magnetic_order": "ferromagnetic", "kind_of_order_is_decided_in_this_method": false, "net_moment_μB_per_formula_unit": 0.55, "magnetisation_T": 0.067, "site_moments_μB": {"Hf1": 0.13, "Hf2": 0.12}, "spin_polarisation_at_fermi_level_percent": 1, "with_spin_orbit": {"net_spin_moment_μB_per_formula_unit": 0.62}, "without_it_on_the_same_k_points": {"net_spin_moment_μB_per_formula_unit": 0.65}, "list_of_orders": [{"order": "parallel spins", "energy_meV_per_magnetic_atom": 0}, {"order": "no moments", "energy_meV_per_magnetic_atom": 3.9}]}, "ground_state": {"method": "r²SCAN", "program": "dft", "energy_above_hull_meV_per_atom": 74}, "notes_on_the_results": {"notes": ["By their coarse meshes of k-points, the list's energies can be several meV off.", "The magnetic order is undecided, since a rougher run with opposed spins, which are slight within the atomic spheres, ended near or below parallel spins and wasn't followed up. The values are for the lowest of the other states. DFT often gives a metal weak moments that the real one lacks, so this one's may not be real.", "No state is clearly lower than this one, of those found from seven collinear starts. The list's distances and energies, per Hf, are from rougher runs with fewer k-points, on the structure relaxed from parallel spins. With the full k-points, and relaxed only where that promised a gain, the best other state lies 6.9 meV per Hf higher. One rougher run, whose opposed spins are slight within the atomic spheres, ended 0.5 meV per Hf above parallel spins, and isn't counted among the other states. So parallel spins may lead by less or not at all."]}}